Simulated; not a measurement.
{"formula": "BaAu2Ga5", "space_group": "C2/m", "property": "optical response and colour of a metal", "method": {"name": "r²SCAN", "program": "dft", "known_error": "In our tests on 21 metals, its reflectance near 633 nm missed the measured one by 4 percentage points in the median, but by 19 to 28 in copper, TiN and AuAl₂, and in an earlier test by 38 in VN."}, "notes": ["The spectrum is that of independent particles, without local fields or spin–orbit coupling. The free electrons' damping isn't calculated, but taken as 0.1 eV. The transitions between bands are smeared by 0.1 eV, and their lifetimes, which would smooth peaks and dips, are left out.", "A reflectance is a flat surface's at normal incidence, and the colour is that of its mirror reflection in daylight. They and ε are means over polarisations. The film is free-standing and has that mean ε, and the sunlight is AM1.5G. The sphere is far smaller than the wavelength, and a value for a range is a mean over photon energy.", "r²SCAN puts the filled d bands of Au too high, so any transitions from them begin too low, in a true metal by some tenths of an eV.", "The lowest plasmon is taken as the first energy at which ε₁ rises through zero with an ε₂ under 2, or under 5 if that zero is sharp. The strongest peak of energy loss can lie far higher. Over 8 eV ε₁ often grazes zero, so the plasmon can be many eV wide, and another zero could have counted. Its energy hasn't been tested against measurement."], "structure": {"cell": {"a": 11.099, "b": 7.268, "c": 4.454, "beta": 111.77}, "sites": [["Ba", "2a", 0, 0, 0], ["Au", "4i", 0.2577, 0, 0.7306], ["Ga", "2b", 0, 0.5, 0], ["Ga", "8j", 0.1389, 0.3138, 0.6516]], "relaxed_in": "r²SCAN", "starting_structure": "a calculated one from the Alexandria database"}, "values": {"unscreened_plasma_energy_of_free_electrons_eV": 4.71, "least_unscreened_plasma_energy_over_polarisations_eV": 4.28, "polarisation_of_plasmon_and_onset": "in the direction in which the crystal conducts best", "lowest_plasmon_eV": 12.71, "interband_onset_eV": null, "reflectance_percent": {"450 nm": 67, "550 nm": 65, "633 nm": 66, "650 nm": 65}, "permittivity_at_633_nm": {"ε1": -8.5, "ε2": 29}, "interband_ε2": {"0.5 eV": 62, "0.75 eV": 59, "1 eV": 49, "1.25 eV": 39, "1.5 eV": 33, "2 eV": 28, "3 eV": 13, "5 eV": 4.5}, "plasmonic_quality_−ε1/ε2_at_633_nm": 0.3, "colour_CIELAB": {"L*": 85, "a*": 0, "b*": -1, "C*": 1}, "sunlight_absorbed_by_an_opaque_piece_percent": 33, "daylight_through_a_10_nm_film_percent": 16, "width_of_hyperbolic_range_eV": 0.0, "absorption_of_a_small_sphere_in_water_um2_per_um3": {"400 to 700 nm": 12, "700 to 1350 nm": 3.7}, "mean_interband_ε2_from_800_to_2500_nm": 48}, "ground_state": {"method": "r²SCAN", "program": "dft", "energy_above_hull_meV_per_atom": 51, "magnetic_order": "none"}, "notes_on_the_results": {"notes": ["The free electrons' plasma energy is 4.71 eV (5.1 at 7° from a, 4.7 nearly perpendicular to the ab plane and 4.3 along b). The plasmon is given for light polarised in the direction in which the crystal conducts best. With the transitions between bands, the lowest plasmon lies at 12.71 eV, where that polarisation's ε₁ rises through zero and ε₂, with the free electrons' part, is 0.67.", "For light polarised in the direction in which the crystal conducts best, the ε₂ of the transitions between bands is already over 1 at 0.3 eV, the lowest energy that is looked at, so no onset is given. A clear window, in which it stays under 1 just above the plasmon, is looked for only where the plasmon lies under 5 eV.", "At 633 nm, by axis, ε is −15 + 29i at 18° from c, −12 + 27i at 40° from a and 1.5 + 30i along b. Depending on the polarisation, the reflectance runs from 59 to 69%, a contrast of 10 points.", "The absorption of a small sphere of it in water has no strong, clear peak between 0.5 and 5 eV, but rises to 114 μm² per μm³ by 5 eV. The sphere's plasmon needs ε₁ near −3.5 and a small ε₂.", "From 1.33 eV to 2.07 eV, ε₁ is negative for one polarisation and positive for another, and that is the widest of several such stretches. But to count as hyperbolic it has to be larger in size than ε₂ in both, and no such range is 0.05 eV wide. Within that stretch it comes nearest at 1.64 eV, where ε is −15 + 30i at 11° from a and 4.6 + 28i along b."]}, "run_times": {"this_property": ["r²SCAN single point with independent-particle optics (8 atoms, 360 k-points, 111 bands, k·p interpolation between the k-points): 3.3 min on 4 vCPUs (Intel Xeon)."]}}